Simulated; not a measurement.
{"formula": "PtS", "space_group": "P4_2/m", "property": "quasiparticle band gap", "method": {"name": "G₀W₀ from r²SCAN, without phonons or spin–orbit coupling, but for the values that name the coupling", "program": "dft", "known_error": "In our tests on nine compounds of Fe, Co, Ni, Ru or Pt without moments, whose gaps are under 3 eV, G₀W₀ from r²SCAN missed the measured gap by 0.25 eV on average, and was usually too wide."}, "notes": ["For the gap with spin–orbit coupling, each band edge is moved as the coupling moves it in r²SCAN.", "The DFT code gives the quasiparticle levels, and our own scripts extrapolate them in plane waves and k-points and interpolate them onto a denser mesh of k-points.", "The remaining notes are on the crystal's structure and ground state.", "A real form can lie above another if it is made at high pressure or temperature. DFT can also misrank two forms, as r²SCAN puts rutile above anatase, and hcp Co above bcc."], "values": {"band_gap_eV": 0.92, "gap_type": "indirect", "valence_top_at": "Z", "conduction_bottom_at": "Γ", "least_direct_gap_eV": 1.0, "least_direct_gap_at": "Γ", "numerical_error_eV": 0.06, "quasiparticle_weight_at_valence_top": 0.75, "quasiparticle_weight_at_conduction_bottom": 0.76, "gap_between_the_same_states_in_r²SCAN_eV": 0.46, "gap_between_the_same_states_with_bare_exchange_eV": 6.9, "band_gap_with_spin_orbit_eV": 0.85, "gap_type_with_spin_orbit": "direct, or nearly so", "valence_top_with_spin_orbit_at": "Γ", "least_direct_gap_with_spin_orbit_eV": 0.85}, "measured": ["Measured on PtS (tetragonal, B17, P42/mmc): band gap 0.64 eV (polycrystal, thermal gap, p-type).", "Measured on PtS (P42/mmc): band gap 1.4 eV (powder, diffuse reflectance).", "Measured on PtS (P42/mmc): optical gap 0.8 eV (298 K).", "Measured on PtS (P42/mmc): optical gap 1.4 eV (at an unstated temperature, by diffuse reflectance).", "Measured on PtS (tetragonal, B17, P42/mmc): optical gap 0.8 eV (polycrystal).", "Measured on PtS (P42/mmc): optical gap 0.8 eV (300 K, direct)."], "structure": {"cell": {"a": 6.45, "c": 6.616}, "sites": [["Pt", "2c", 0, 0.5, 0], ["Pt", "2e", 0, 0, 0.25], ["Pt", "4j", 0.4709, 0.2556, 0], ["S", "8k", 0.1937, 0.3072, 0.2269]], "relaxed_in": "r²SCAN", "starting_structure": "a calculated one from the Materials Project"}, "ground_state": {"method": "r²SCAN", "program": "dft", "energy_above_hull_meV_per_atom": 36, "band_gap_eV": 0.46, "band_gap_with_spin_orbit_eV": 0.39, "magnetic_order": "none"}, "notes_on_the_results": {"notes": ["On 54 k-points, with the screening and the empty bands cut off at 100 eV, G₀W₀'s gap is an unconverged 0.86 eV. Extrapolating the mesh, from 16 and 54 points, changes that by 0.00 eV. Extrapolating the basis, by runs with harder PAW files and cutoffs of up to 260 eV on a coarser mesh, and by a remainder that is fitted to higher cutoffs in small cells, changes it by +0.06 eV. The numerical error is about ±0.06 eV, mostly from the basis.", "The remaining notes are on the crystal's structure and ground state.", "The crystal lies 36 meV per atom above another structure of this formula, a measured one (COD 1011334) in space group P4_2/mmc."]}, "run_times": {"this_property": ["G₀W₀@r²SCAN quasiparticle energies with their ground state, 4 runs (16 atoms): from 10 s (2 k-points, 721 bands, 100 eV screening cutoff) to 44 s (16 k-points, 721 bands, 100 eV screening cutoff) on 4 vCPUs (AMD EPYC), summing to 1.9 min.", "G₀W₀@r²SCAN quasiparticle energies with their ground state (16 atoms, 54 k-points, 721 bands, 100 eV screening cutoff): 58 s on 60 vCPUs (Intel Xeon).", "G₀W₀@r²SCAN quasiparticle energies with their ground state (16 atoms, 2 k-points, 2,716 bands, 260 eV screening cutoff): 39 s on 16 vCPUs (AMD EPYC).", "r²SCAN single point with band energies (16 atoms, 96 k-points, bands at 11 k-points): 16 s on 4 vCPUs (AMD EPYC).", "r²SCAN+SOC single point with band energies (16 atoms, 54 k-points, with a search for the band edges over many further k-points): 14 s on 16 vCPUs (AMD EPYC).", "Together these used 81 vCPU-minutes."]}}